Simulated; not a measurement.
{"formula": "C8H5NO6", "space_group": "C2/c", "property": "refractive index and optical absorption", "method": {"name": "r²SCAN+rVV10 by independent particles, moved to HSE06's gap, without excitons, local fields, phonons or spin–orbit coupling", "program": "dft", "known_error": "In our tests on three crystals of molecules or rare-gas atoms the refractive index was 6 to 9% too high, partly because their relaxed cells are denser than the measured ones."}, "notes": ["Local fields, which are strong in a molecule or a molecular ion, would lower the index most along its bonds, and can halve the birefringence, though they hardly changed a carbonate's.", "The onsets rest on HSE06's gap, which is too narrow in such crystals, and leave out excitons, which lower a real edge and so take back much of that error, or reverse it. In our two tests, that gap lay 0.3 and 0.4 eV above the measured edge of absorption.", "Coordinates of k are in the reciprocal axes of the conventional cell.", "The remaining notes are on the crystal's structure and ground state.", "In a crystal of molecules, the gap in r²SCAN+rVV10 was typically 35 to 45% narrower than by G₀W₀ in our tests."], "structure": {"cell": {"a": 5.389, "b": 14.28, "c": 10.939, "beta": 100.2}, "sites": [["C", "4e", 0, 0.0669, 0.25], ["C", "4e", 0, 0.2604, 0.25], ["C", "8f", 0.1475, 0.2119, 0.1797], ["C", "8f", 0.148, 0.1141, 0.1776], ["C", "8f", 0.1976, 0.437, 0.9004], ["H", "4e", 0, 0.3361, 0.25], ["H", "8f", 0.0606, 0.4228, 0.5022], ["H", "8f", 0.2638, 0.2496, 0.1253], ["O", "8f", 0.0349, 0.3841, 0.9437], ["O", "8f", 0.1703, 0.075, 0.8196], ["O", "8f", 0.2231, 0.4784, 0.4205], ["N", "4e", 0, 0.9636, 0.25]], "relaxed_in": "r²SCAN+rVV10", "starting_structure": "a measured one from the Crystallography Open Database"}, "values": {"refractive_index_at_long_wavelengths": 1.74, "electronic_permittivity": 3.04, "refractive_index_at_589_nm": 1.79, "refractive_index_at_589_nm_by_polarisation": {"at 45° from c": 1.58, "at 35° from a": 1.88, "along b": 1.89}, "birefringence_at_long_wavelengths": 0.282, "birefringence_at_589_nm": 0.311, "abbe_number": 22, "onset_of_direct_absorption_at_1_per_μm_eV": 4.51, "onset_above_band_gap_eV": 0.0, "onset_of_direct_absorption_at_10_per_μm_eV": 4.6, "direct_absorption_at_589_nm_per_μm": 0, "efficiency_of_an_ideal_solar_cell_0.5_μm_thick_by_direct_absorption_percent": 0.0}, "ground_state": {"method": "r²SCAN+rVV10", "program": "dft", "energy_above_hull_meV_per_atom": 345, "magnetic_order": "none"}, "notes_on_the_results": {"notes": ["Every transition is moved up by 0.93 eV, which makes the least direct gap 4.50 eV, as in HSE06. That is also its band gap.", "The transition across r²SCAN+rVV10's least direct gap, at the zone-boundary point k = (0, 1, 0), is weak: its Kane energy 2|p|²/m is 0.79 eV, as a mean over polarisations. That is summed over the 2 transitions within about 0.03 eV of the lowest. The first transition at that point whose mean Kane energy is 1 eV or more lies 0.44 eV higher. But absorption is strong just above that gap, so the transition across the least direct gap doesn't describe the edge.", "Some polarisation reaches 1 per μm at 4.50 eV, and at 4.62 eV all of them do, a spread of 0.12 eV. The first polarisation lies at 38° from a and the last at 45° from c, 86° apart.", "Up to 12 eV, the mean ε₂, smoothed by 0.1 eV, has 5 peaks, of which the lowest in energy and the most prominent are 5.6 at 5.4 eV, 2.2 at 7.4 eV, 1.3 at 9.7 eV and 1.1 at 10.3 eV."]}, "run_times": {"this_property": ["HSE06 single point with band energies (40 atoms, 20 k-points, bands at 3 k-points): 19 s on 16 vCPUs (AMD EPYC).", "r²SCAN+rVV10 single point with independent-particle optics (40 atoms, 45 k-points, 177 bands, k·p interpolation between the k-points): 36 s on 16 vCPUs (Intel Xeon).", "r²SCAN+rVV10 single point with independent-particle optics (40 atoms, 45 k-points, 1 k-point for the optics, 62 empty bands): 23 s on 16 vCPUs (Intel Xeon).", "Together these used 21 vCPU-minutes."]}}